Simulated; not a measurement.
{"formula": "Rh2FeSi", "space_group": "I4/mmm", "property": "magnetic ground state among collinear orders", "method": {"name": "r²SCAN", "program": "dft", "known_error": "On metals of V to Ni other than oxides and halides in our tests, it told rightly whether a magnet has a net moment or is an antiferromagnet in 82 of 96, made strong magnets' net moments 14% too large on average, and gave moments to 13 of 22 that have no magnetic order. Its competing phases and elements may have used any of our builds. Put on one zero, their energies agreed within 0.13 meV per atom in nine of ten, but about one magnetic run in fifty ended in another state."}, "notes": ["The moments are spins alone, and a site's is that within a sphere whose radius is about 0.4 of its atom's shortest bond.", "Moments that are too large can reverse the polarisation's sign, as they do in iron.", "r²SCAN puts the magnetic metals Cr, Fe and Co too low in energy beside many of their compounds, so one that has been made can seem unstable, most of all where that element is among its competing phases.", "In our tests r²SCAN made most magnetic metals' net moments too large, a few by over half. A weak moment can be several times too large, and even a large one may not be real."], "caution": "Some of these results are doubtful; see the notes after them.", "structure": {"cell": {"a": 3.958, "c": 6.592}, "sites": [["Rh", "4d", 0, 0.5, 0.25], ["Fe", "2a", 0, 0, 0], ["Si", "2b", 0, 0, 0.5]], "relaxed_in": "r²SCAN", "starting_structure": "a calculated one from the Alexandria database"}, "values": {"magnetic_order": "ferromagnetic", "kind_of_order_is_decided_in_this_method": true, "net_moment_μB_per_formula_unit": 4.11, "magnetisation_T": 0.93, "site_moments_μB": {"Rh": 0.43, "Fe": 3.3}, "spin_polarisation_at_fermi_level_percent": -15, "list_of_orders": [{"order": "parallel spins", "energy_meV_per_magnetic_atom": 0}, {"order": "spins opposed in none of the Fe–Fe pairs at 3.96 Å, half at 4.32 Å and all at 6.59 Å", "energy_meV_per_magnetic_atom": 66}, {"order": "spins opposed in half of the Fe–Fe pairs at 3.96 Å, 1/4 at 4.32 Å and none at 6.59 Å", "energy_meV_per_magnetic_atom": 70}, {"order": "spins opposed in all of the Fe–Fe pairs at 3.96 Å, half at 4.32 Å and all at 6.59 Å", "energy_meV_per_magnetic_atom": 76}]}, "ground_state": {"method": "r²SCAN", "program": "dft", "energy_above_hull_meV_per_atom": 51}, "notes_on_the_results": {"notes": ["By their coarse meshes of k-points, the list's energies can be several meV off.", "The polarisation is averaged over about 0.1 eV, and is negative since it favours the minority spin.", "Learned potentials relaxed some other structures of this formula and put them higher, and DFT didn't calculate them, so one may still be lower.", "This is the lowest state found from ten collinear starts. The list's distances and energies, per Fe, are from rougher runs with fewer k-points, on the structure relaxed from parallel spins. With the two compared states relaxed and with the full k-points, the best other state of short period (spins opposed in all of the pairs at 3.96 Å, half at 4.32 Å and none at 6.59 Å) lies 118 meV per Fe higher. An order that turns over less often, as with two layers up and two down, or unevenly, as with one spin in four, lies closer to parallel spins, at +66 meV per Fe in the rougher runs, but isn't counted as the best other state. At least one more order whose period is longer than the shortest in its direction lies closer too, and isn't counted either. The list leaves out further states, from +121 up."]}}